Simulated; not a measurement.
{"formula": "Am3Si2B6O16", "space_group": "P-1", "property": "magnetic ground state among collinear orders", "method": {"name": "r²SCAN", "program": "dft", "known_error": "On compounds of Ce, Yb and the actinides in our tests, it told rightly whether a magnet has a net moment or is an antiferromagnet in 29 of 41, and gave moments to 30 of 43 that have no magnetic order."}, "notes": ["The moments are spins alone, and a site's is that within a sphere whose radius is about 0.4 of its atom's shortest bond.", "A label such as Am1 counts that element's sites, in the structure's order.", "The values with spin–orbit coupling rest on a further run, with no atom moved and the spins started along c. All the others leave it out.", "Nearly all the compounds of Am from which the hull is built are copies of like elements' compounds, so a missing competing phase is likelier than usual.", "A partly filled 5f shell has several states in r²SCAN, and a calculation can end in one that is up to 0.1 eV per atom above the lowest, with another gap and another ranking of the magnetic orders. In our tests against measurement, r²SCAN bound trivalent americium too weakly, by about 0.8 eV for each Am atom, and tetravalent by 0.4. So it can make americium divalent where it really isn't.", "The moments on americium are the spins alone, without the orbital moment. In trivalent americium, the usual kind, the orbital moment cancels the spin, so americium may really have no moment.", "r²SCAN puts the filled 5f levels of americium too high and the empty ones too low, so the real gap may be much wider than r²SCAN's, as it was by 1.5 to 2 eV in our tests of three dioxides.", "The ground state's two gaps alone don't show whether spin–orbit coupling has inverted the bands.", "With spin–orbit coupling a gap in r²SCAN is usually too narrow, unless the bands are inverted, so it needn't be nearer the real one than the gap without."], "caution": "Some of these results are doubtful; see the notes after them.", "values": {"magnetic_order": "ferromagnetic", "kind_of_order_is_decided_in_this_method": false, "net_moment_μB_per_formula_unit": 21.0, "magnetisation_T": 0.85, "site_moments_μB": {"Am1": 6.36, "Am2": 6.35}, "with_spin_orbit": {"sizes_of_spin_moments_μB": {"Am": 6.19}, "net_spin_moment_μB_per_formula_unit": 20.6}, "without_it_on_the_same_k_points": {"sizes_of_spin_moments_μB": {"Am": 6.36}, "net_spin_moment_μB_per_formula_unit": 21.0}, "list_of_orders": [{"order": "spins opposed in all of the Am2–Am2 pairs at 3.99 Å, all at 4.95 Å and none of the Am1–Am1 pairs at 4.97 Å", "energy_meV_per_magnetic_atom": -0.1}, {"order": "parallel spins", "energy_meV_per_magnetic_atom": 0}, {"order": "spins opposed in all of the Am2–Am2 pairs at 3.99 Å, none at 4.95 Å and none of the Am1–Am1 pairs at 4.97 Å", "energy_meV_per_magnetic_atom": 0.0}]}, "structure": {"cell": {"a": 4.966, "b": 7.347, "c": 8.359, "alpha": 76.5, "beta": 77.63, "gamma": 89.41}, "sites": [["Am", "1a", 0, 0, 0], ["Am", "2i", 0.0963, 0.591, 0.7499], ["Si", "2i", 0.2882, 0.1851, 0.5539], ["B", "2i", 0.2793, 0.7455, 0.3071], ["B", "2i", 0.4687, 0.3115, 0.9631], ["B", "2i", 0.4685, 0.0872, 0.2473], ["O", "2i", 0.0216, 0.2979, 0.6211], ["O", "2i", 0.194, 0.3252, 0.9872], ["O", "2i", 0.2781, 0.1776, 0.363], ["O", "2i", 0.2869, 0.9788, 0.6806], ["O", "2i", 0.3354, 0.9365, 0.2052], ["O", "2i", 0.3599, 0.6143, 0.1955], ["O", "2i", 0.4024, 0.7724, 0.9079], ["O", "2i", 0.4264, 0.7069, 0.4463]], "relaxed_in": "r²SCAN", "starting_structure": "a guess, made by putting other elements into another crystal's structure, with its cell estimated from like compounds, by learned potentials and a fit to DFT's volumes"}, "ground_state": {"method": "r²SCAN", "program": "dft", "energy_above_hull_meV_per_atom": 22}, "notes_on_the_results": {"notes": ["By their coarse meshes of k-points, the list's energies can be several meV off.", "The lowest orders that were compared lie within 1 meV per magnetic atom of each other, so in this method the crystal would order only below about 10 K, if at all, unless other pairs of spins couple more strongly.", "One compound that might be among its lowest competing phases, Am₃Si₂O₇(BO₃) (structure by analogy, space group Pbca, with 128 atoms in its primitive cell), went uncalculated, so the energy above the hull may be too low.", "The magnetic order is undecided, since the lowest states are too close to rank with confidence. One of them has opposed spins and no net moment, and the values are for another.", "No state is clearly lower than this one, of those found from 17 collinear starts. The list's distances and energies, per Am, are from rougher runs with fewer k-points, on the structure relaxed from parallel spins. With the full k-points, and relaxed only where that promised a gain, the best other state lies 0.1 meV per Am lower. That is so slight that parallel spins are shown by convention. The gap depends on the order: in r²SCAN and on the same k-points, another state, with opposed spins and no net moment, has a gap that is 0.22 eV wider. The list leaves out further states, from +0.1 up."]}}